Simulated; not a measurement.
{"title": "On CoCl₂(10-14), one Co atom takes 2 NMe₂ in exchange for the surface's halide", "sort": "ligand exchange", "process": "A model of a step in thermal atomic layer etching. Materials and reagents are varied systematically, so this pair needn't be a known or workable etch.", "surface": "CoCl₂(10-14). The reacting atom is one of the top Co atoms, chosen for its low coordination. It starts with 5 Cl as neighbours, of which no Cl is terminal.", "notation": "Each energy is that of its equation's right side less the left, so it's negative where energy is released. What isn't in square brackets is a gas. NMe₂ is dimethylamide.", "series": [{"series": "On chlorides, heavier halides and chlorinated surfaces, a metal atom takes 2 NMe₂ in exchange for the surface's halide", "what_changes": "the surface", "here": "CoCl₂(10-14)"}, {"series": "On the (10-14) face of a dichloride of the CdCl₂ type, a metal atom takes 2 NMe₂ in exchange for the surface's halide", "what_changes": "the compound", "here": "CoCl₂"}, {"series": "On CoCl₂(10-14), one Co atom takes 2 of an anionic ligand in exchange for the surface's halide", "what_changes": "the ligand", "here": "NMe₂"}, {"series": "On CoCl₂(10-14), one Co atom takes one NMe₂ after another", "what_changes": "their number", "here": 2}, {"series": "On chlorides, heavier halides and chlorinated surfaces, a metal atom takes as many NMe₂ as its valence", "what_changes": "the surface", "here": "CoCl₂(10-14)"}], "method": {"slab": "The slab was cut from the crystal, at r²SCAN+rVV10's lattice, as a stoichiometric and nonpolar one whose ending the learned potential PET-MAD chose. Both its sides were relaxed in r²SCAN+rVV10 before its lowest atoms were held. Its ions start in high spin, all parallel. The searches for lower electronic states keep that order, and no Hubbard U is used. For this record DFT relaxed all but the 18 held atoms of the slab's 72 (Co₂₄Cl₄₈), in a periodic cell of 12.70 by 12.70 Å at 67° (1.49 nm²) that is 27.5 Å high.", "dft": "Plane-wave PAW DFT in our DFT code, with a cutoff of 570 eV (around which the plane waves fade out), the Γ point alone, Gaussian smearing of 0.02 eV and a dipole correction. Each gas is one molecule in a box, at the same cutoff. Structures were converged on r²SCAN+rVV10's own forces, to 0.03 eV/Å unless a doubt says otherwise, by our optimiser, in which a learned potential only chooses the next point. Each energy is then a single point with a search for lower electronic states, magnetic ones included. The values in HSE06-D3(BJ), rev-vdW-DF2, RPBE and ωB97M-V are such single points on r²SCAN+rVV10's structures, and not those methods' own minima or saddles. RPBE has no dispersion term, so can put a state that dispersion binds, as it does a large adsorbed molecule, far too high.", "search": "Each changed surface was searched with the potential PET-MAD-S 1.6, learned from r²SCAN without spin, with D3(BJ) added, in 144 to 480 relaxations from random starts, short hot dynamics, ligands placed anew and hops of anions. That potential was shown Mg in place of Co, and Zn for the reacting atom. The lowest forms were then annealed and ranked again by a second learned potential, for further starts. Only forms in which every ligand is whole and bonded to the reacting atom, and no other metal atom has moved by over 1.6 Å, were counted. Those counts include a deeper search, from new starts and with more moves of anions, for the surface with 2 NMe₂ on its Co atom and 2 Cl fewer and the surface without its Co atom and 2 Cl. The vacancy was also searched without the limit on moves, which gained 0.1 eV at most. Molecules' shapes and spins were searched with the learned potential OrbMol-v2. DFT relaxed the lowest one or few of each, and its own lowest is given. A lower form may exist.", "crystal": "The bulk crystal is CoCl₂ in the space group R-3m, relaxed in r²SCAN+rVV10, with a 7×7×7 mesh of k-points. It starts as a ferromagnet, and its largest moment in μB ends at 2.7 in HSE06-D3(BJ), 2.5 in RPBE, 2.5 in rev-vdW-DF2, 2.6 in r²SCAN+rVV10 and 2.7 in ωB97M-V."}, "known_errors": ["This sort missed our check against the temperatures at which chlorosilanes and TiCl₄ begin to etch fluoride powders, which tests only an order. Over 17 cases, the energy of an atom's whole removal from one flat face in r²SCAN+rVV10 put 28 of 38 like pairs (74%) in the measured order, where the mark was 75% and chance gives 50%. Those cases rest on seven slabs, and no other ligand or sort of surface was tested.", "A search with twice the effort and another seed led DFT to a form of one of the changed surfaces over 0.1 eV lower in 11 of 46 repeated cases (by up to 1.33 eV). Those repeats were made without any deeper search. On halides, slabs with 1.5 to 2.1 times the atoms changed 12 cases' energies by 0.076 eV on average (2.1% of their mean size), and by at most 0.22. VASP, on the same structures and where it found the same total moments, changed 26 cases' energies by 0.035 eV on average (1.3% of their mean size), and by at most 0.18. A finer k-mesh changed 24 cases' energies by 0.007 eV on average (0.2% of their mean size), and by at most 0.08.", "With two or more ligands on the atom, one search alone can miss a far lower form. ", "Molecules and crystals passed our check of the changes between like cases, against measured or tabulated enthalpies, which include the vibrations that these energies lack. r²SCAN+rVV10's mean errors, with their shares of the enthalpies' mean size, were 0.17 eV (5%) for 19 sublimations of halides, 0.10 eV (9%) for 13 gaseous dimers and adducts, 0.31 eV (33%) for 9 gas reactions that each exchange two to four F for Cl (half of it from InF₃ alone) and 0.33 eV (35%) for 4 reactions that form gaseous acetylacetonates. In the first two groups its values mostly lie above the enthalpies. On r²SCAN+rVV10's structures the four shares were 4, 8, 50 and 52% in HSE06-D3(BJ); 11, 10, 39 and 46% in rev-vdW-DF2; 43, 42, 41 and 53% in RPBE; 4, 5, 35 and 24% in ωB97M-V.", "Energies are electronic ones, extrapolated to no smearing, with no zero-point, thermal or entropy terms and no spin–orbit coupling. They hold for this slab and coverage, and the slab's size wasn't varied for this case.", "These are differences between minima. No barrier was calculated, nor any decomposition of the ligands, and each gas is the one written molecule, though some would condense or form larger ones."], "values": [{"quantity": "energy to take up the last ligand from its acid", "definition": "[the surface with 1 NMe₂ on its Co atom and 1 Cl fewer] + HNMe₂ → [the surface with 2 NMe₂ on its Co atom and 2 Cl fewer] + HCl", "eV": {"r²SCAN+rVV10": 0.84, "HSE06-D3(BJ)": 0.97, "rev-vdW-DF2": 0.65, "RPBE": 1.2}, "agreement": "The 3 methods with dispersion agree on the sign, and span 0.32 eV, or 38% of r²SCAN+rVV10's value. RPBE, without dispersion, has the same sign as r²SCAN+rVV10."}, {"quantity": "energy for the atom to leave with its ligands", "definition": "[the surface with 2 NMe₂ on its Co atom and 2 Cl fewer] → [the surface without its Co atom and 2 Cl] + Co(NMe₂)₂", "eV": {"r²SCAN+rVV10": 3.42, "HSE06-D3(BJ)": 3.67, "rev-vdW-DF2": 2.61, "RPBE": 0.69}, "agreement": "The 3 methods with dispersion agree on the sign, and span 1.06 eV, or 31% of r²SCAN+rVV10's value. RPBE, without dispersion, has the same sign as r²SCAN+rVV10."}, {"quantity": "energy for the atom to leave as its plain halide", "definition": "[the starting surface] → [the surface without its Co atom and 2 Cl] + CoCl₂", "eV": {"r²SCAN+rVV10": 2.85, "HSE06-D3(BJ)": 3.03, "rev-vdW-DF2": 2.12, "RPBE": 0.88, "ωB97M-V": 3.11}, "agreement": "The 4 methods with dispersion agree on the sign, and span 0.99 eV, or 35% of r²SCAN+rVV10's value. RPBE, without dispersion, has the same sign as r²SCAN+rVV10."}, {"quantity": "energy of the whole removal from this site", "definition": "[the starting surface] + 2 HNMe₂ → [the surface without its Co atom and 2 Cl] + Co(NMe₂)₂ + 2 HCl", "eV": {"r²SCAN+rVV10": 4.88, "HSE06-D3(BJ)": 5.39, "rev-vdW-DF2": 3.78, "RPBE": 2.8, "ωB97M-V": 5.53}, "agreement": "The 4 methods with dispersion agree on the sign, and span 1.75 eV, or 36% of r²SCAN+rVV10's value. RPBE, without dispersion, has the same sign as r²SCAN+rVV10."}, {"quantity": "energy of the whole removal from the bulk crystal", "definition": "[one Co atom's share of the bulk crystal] + 2 HNMe₂ → Co(NMe₂)₂ + 2 HCl", "eV": {"r²SCAN+rVV10": 4.33, "HSE06-D3(BJ)": 4.72, "rev-vdW-DF2": 3.54, "RPBE": 2.69, "ωB97M-V": 4.8}, "agreement": "The 4 methods with dispersion agree on the sign, and span 1.26 eV, or 29% of r²SCAN+rVV10's value. RPBE, without dispersion, has the same sign as r²SCAN+rVV10."}], "notes": ["In RPBE and rev-vdW-DF2 a slab has next to no gap where r²SCAN+rVV10 gives it one, so those values are less sure.", "HSE06-D3(BJ)'s values are less sure, since the program warned of the starting surface, the surface with 1 NMe₂ on its Co atom and 1 Cl fewer, the surface with 2 NMe₂ on its Co atom and 2 Cl fewer and the surface without its Co atom and 2 Cl (dispersion reference change).", "D3's coefficients for Co switch near these structures, by a step of about 0.05 eV for each such atom, so HSE06-D3(BJ)'s values, and any that build on them, are less sure."], "states": {"about": "All of these are r²SCAN+rVV10's, unless a key names another method. An atom's number is its place in the cell, and a bonded neighbour is any atom within about 1.3 times the sum of the covalent radii. Atoms' moments are Hirshfeld's. A slab's gap and edges are those of the whole thin slab at its k-points, surface states and underside included, so they aren't the material's own. Where a molecule has no bound empty level, its LUMO is a state of its box. The dipole is the whole cell's, and is positive where its positive end is on top. Numbers differ from state to state. Positions are those of the reacting atom, its ligands and their bonded neighbours, or of the atoms around a vacancy, with the vacuum along +z.", "each": [{"state": "the starting surface", "formula": "Co₂₄Cl₄₈", "bonded_neighbours_Å": {"Co15": "Cl63 2.32, Cl62 2.32, Cl44 2.35, Cl60 2.49, Cl45 2.49"}, "bonds_that_tie_it_to_the_surface_Å": {"Co15": [2.32, 2.32, 2.35, 2.49, 2.49]}, "bader_charges_e": {"Co15": 1.21}, "moments_muB": {"cell": 72.0, "Co15": 2.64, "sizes on the other Co": "2.62 to 2.64"}, "gap_eV": {"r²SCAN+rVV10": 1.56, "HSE06-D3(BJ)": 3.9}, "band_edges_from_the_vacuum_eV": {"r²SCAN+rVV10": {"highest_filled": -6.66, "lowest_empty": -5.1}, "HSE06-D3(BJ)": {"highest_filled": -7.62, "lowest_empty": -3.72}}, "dipole_e_Å": 0.01, "positions_Å": "Co15 14.56 9.95 13.64; Cl44 14.70 9.74 11.30; Cl45 14.06 7.51 13.74; Cl60 17.00 9.46 13.74; Cl62 15.25 12.11 14.14; Cl63 12.31 10.15 14.15"}, {"state": "the surface with 1 NMe₂ on its Co atom and 1 Cl fewer", "formula": "Co₂₄C₂H₆NCl₄₇", "other_starts_relaxed_by_dft_lie_higher_by_eV": [0.0, 0.44, 0.44], "bonded_neighbours_Å": {"Co15": "N72 2.00, Cl62 2.36, Cl44 2.37, Cl60 2.51, Cl45 2.56"}, "bonds_that_tie_it_to_the_surface_Å": {"Co15": [2.36, 2.37, 2.51, 2.56]}, "ligands'_bonds_to_metal_atoms_Å": ["NMe₂: N72–Co10 2.00, N72–Co15 2.00"], "rise_from_its_starting_place_Å": 0.17, "bader_charges_e": {"Co15": 1.19, "N72": -1.15, "sum over the ligands": -0.43}, "moments_muB": {"cell": 72.0, "Co15": 2.62, "N72": 0.18, "sizes on the other Co": "2.61 to 2.64"}, "gap_eV": {"r²SCAN+rVV10": 0.96, "HSE06-D3(BJ)": 3.05}, "dipole_e_Å": 0.28}, {"state": "the surface with 2 NMe₂ on its Co atom and 2 Cl fewer", "formula": "Co₂₄C₄H₁₂N₂Cl₄₆", "other_starts_relaxed_by_dft_lie_higher_by_eV": [0.0, 0.0, 0.31], "bonded_neighbours_Å": {"Co15": "N71 2.03, N80 2.03, Cl44 2.38, Cl60 2.52"}, "bonds_that_tie_it_to_the_surface_Å": {"Co15": [2.38, 2.52]}, "ligands'_bonds_to_metal_atoms_Å": ["NMe₂: N71–Co10 2.01, N71–Co15 2.03", "NMe₂: N80–Co15 2.03, N80–Co17 2.01"], "rise_from_its_starting_place_Å": 0.31, "bader_charges_e": {"Co15": 1.18, "N71": -1.15, "N80": -1.15, "sum over the ligands": -0.91}, "moments_muB": {"cell": 72.0, "Co15": 2.61, "N71": 0.18, "N80": 0.18, "sizes on the other Co": "2.61 to 2.64"}, "gap_eV": {"r²SCAN+rVV10": 0.57, "HSE06-D3(BJ)": 2.63}, "band_edges_from_the_vacuum_eV": {"r²SCAN+rVV10": {"highest_filled": -5.11, "lowest_empty": -4.54}, "HSE06-D3(BJ)": {"highest_filled": -5.87, "lowest_empty": -3.24}}, "dipole_e_Å": 0.52, "positions_Å": "Co10 17.55 11.60 13.83; Co15 14.77 9.81 13.95; Co17 12.02 7.91 13.82; Cl44 14.74 9.67 11.57; Cl60 17.20 9.13 13.84; N71 15.67 11.52 14.55; C72 15.83 11.53 16.01; C73 14.95 12.72 14.13; H74 16.34 10.62 16.35; H75 14.86 11.59 16.51; H76 16.41 12.40 16.35; H77 14.79 12.70 13.05; H78 15.50 13.64 14.38; H79 13.97 12.79 14.62; N80 12.87 9.56 14.59; C81 12.82 9.30 16.04; C82 12.04 10.73 14.28; H83 13.43 8.43 16.29; H84 11.79 9.12 16.38; H85 13.19 10.16 16.61; H86 12.35 11.61 14.86; H87 12.13 10.98 13.22; H88 10.99 10.55 14.51"}, {"state": "HNMe₂", "formula": "C₂H₇N", "bonded_neighbours_Å": {"H1": "N2 1.01"}, "bader_charges_e": {"H1": 0.34, "N2": -1.03}}, {"state": "HCl", "formula": "HCl", "bonded_neighbours_Å": {"H1": "Cl2 1.28"}, "bader_charges_e": {"H1": 0.29, "Cl2": -0.29}}, {"state": "the surface without its Co atom and 2 Cl", "formula": "Co₂₃Cl₄₆", "other_starts_relaxed_by_dft_lie_higher_by_eV": [0.93], "bonded_neighbours_Å": {"Cl43": "Co7 2.34, Co23 2.34", "Cl59": "Co10 2.22, Co23 2.44", "Cl60": "Co16 2.22, Co7 2.44", "Co23": "Cl43 2.34, Cl53 2.43, Cl59 2.44, Cl56 2.50, Cl50 2.50, Cl48 2.52", "Co7": "Cl43 2.34, Cl53 2.43, Cl60 2.44, Cl45 2.50, Cl32 2.51, Cl30 2.52", "Co10": "Cl59 2.22, Cl58 2.27, Cl57 2.29, Cl56 2.29", "Co16": "Cl60 2.22, Cl61 2.27, Cl47 2.29, Cl45 2.29"}, "moments_muB": {"cell": 69.0, "sizes on the other Co": "2.60 to 2.64"}, "gap_eV": {"r²SCAN+rVV10": 1.39, "HSE06-D3(BJ)": 3.7}, "dipole_e_Å": 0.09, "positions_Å": "Co7 14.15 7.48 11.44; Co10 18.08 11.65 13.58; Co16 11.62 7.37 13.58; Co23 16.99 9.37 11.44; Cl43 14.69 9.75 11.33; Cl59 17.01 9.72 13.85; Cl60 13.81 7.60 13.85"}, {"state": "Co(NMe₂)₂", "formula": "CoC₄H₁₂N₂", "other_starts_relaxed_by_dft_lie_higher_by_eV": [0.0], "bonded_neighbours_Å": {"Co1": "N2 1.80, N11 1.80"}, "bader_charges_e": {"Co1": 0.83, "N2": -1.15, "N11": -1.15}, "moments_muB": {"molecule": 3.0, "Co1": 2.33, "N2": 0.24, "N11": 0.24}, "homo_lumo_gap_eV": {"r²SCAN+rVV10": 1.73, "HSE06-D3(BJ)": 3.7}, "positions_Å": "Co1 7.97 8.51 9.86; N2 7.90 9.25 11.50; C3 8.08 10.66 11.76; C4 7.65 8.52 12.72; H5 8.26 11.21 10.84; H6 8.94 10.83 12.43; H7 7.20 11.09 12.25; H8 7.51 7.46 12.52; H9 8.49 8.63 13.43; H10 6.75 8.89 13.23; N11 8.03 7.76 8.23; C12 9.24 7.24 7.62; C13 6.89 7.58 7.37; H14 10.09 7.36 8.28; H15 9.46 7.77 6.68; H16 9.13 6.18 7.38; H17 5.98 7.97 7.84; H18 6.73 6.52 7.13; H19 7.03 8.11 6.41"}, {"state": "CoCl₂", "formula": "CoCl₂", "bonded_neighbours_Å": {"Co1": "Cl2 2.06, Cl3 2.06"}, "bader_charges_e": {"Co1": 1.06, "Cl3": -0.53}, "moments_muB": {"molecule": 3.0, "Co1": 2.58, "Cl2": 0.21, "Cl3": 0.21}}]}, "run_times": ["r²SCAN+rVV10 relaxation in our DFT code, with the learned potential PET-MAD choosing the steps, 13 runs (69 to 88 atoms): 333 to 2,272 s each on 16 vCPUs (AMD EPYC, Intel Xeon).", "r²SCAN+rVV10 single point in our DFT code, with a search for lower electronic states, 13 runs (69 to 88 atoms): 234 to 897 s each on 16 vCPUs (AMD EPYC, AMD EPYC 9755, Intel Xeon, Intel Xeon 6975P-C, Intel Xeon Platinum 8488C).", "search for low forms with the learned potential PET-MAD and D3(BJ), 7 runs (69 to 88 atoms): 520 to 1,533 s each on 16 vCPUs (AMD EPYC, Intel Xeon).", "search for low forms with the learned potential PET-MAD and D3(BJ) (72 atoms): 906 s on 32 vCPUs (Intel Xeon).", "rev-vdW-DF2 single point in our DFT code, with a search for lower electronic states, 5 runs (69 to 88 atoms): 100 to 455 s each on 16 vCPUs (AMD EPYC, Intel Xeon, Intel Xeon 6975P-C).", "RPBE single point in our DFT code, with a search for lower electronic states, 5 runs (69 to 88 atoms): 73 to 212 s each on 16 vCPUs (AMD EPYC, Intel Xeon, Intel Xeon 6975P-C).", "HSE06-D3(BJ) single point in our DFT code, with a search for lower electronic states, 4 runs (69 to 88 atoms): 38 to 58 s each on one H100.", "ωB97M-V single point in our DFT code, with a search for lower electronic states, 3 runs (69 to 72 atoms): 124 to 126 s each on one H200.", "anneals by molecular dynamics, and relaxations with a learned potential, and not DFT, 4 runs (69 to 88 atoms): 106 to 122 s each on one shared H100.", "search for a molecule's low forms with the learned potential OrbMol-v2, 4 runs (2 to 19 atoms): 9 to 155 s each on 8 vCPUs (AMD EPYC).", "r²SCAN+rVV10 relaxation of a molecule in our DFT code, with the learned potential OrbMol-v2 choosing the steps, 5 runs (2 to 19 atoms): 13 to 1,048 s each on 16 vCPUs (AMD EPYC, Intel Xeon).", "r²SCAN+rVV10 single point of a molecule in our DFT code, with a search for lower electronic states, 3 runs (2 to 10 atoms): 37 to 79 s each on 8 vCPUs (AMD EPYC).", "rev-vdW-DF2 single point of a molecule in our DFT code, with a search for lower electronic states, 3 runs (2 to 10 atoms): 21 to 40 s each on 8 vCPUs (AMD EPYC).", "RPBE single point of a molecule in our DFT code, with a search for lower electronic states, 3 runs (2 to 10 atoms): 9 to 25 s each on 8 vCPUs (AMD EPYC).", "HSE06-D3(BJ) single point of a molecule in our DFT code, with a search for lower electronic states, 2 runs (2 to 10 atoms): 17 to 29 s each on 8 vCPUs (AMD EPYC).", "ωB97M-V single point of a molecule in our DFT code, with a search for lower electronic states, 2 runs (2 to 10 atoms): 60 to 83 s each on 8 vCPUs (AMD EPYC).", "r²SCAN+rVV10 single point of a molecule in our DFT code, with a search for lower electronic states, 2 runs (19 atoms): 203 to 347 s each on 16 vCPUs (AMD EPYC, Intel Xeon 6975P-C).", "rev-vdW-DF2 single point of a molecule in our DFT code, with a search for lower electronic states (19 atoms): 83 s on 16 vCPUs (AMD EPYC).", "RPBE single point of a molecule in our DFT code, with a search for lower electronic states (19 atoms): 40 s on 16 vCPUs (AMD EPYC).", "HSE06-D3(BJ) single point of a molecule in our DFT code, with a search for lower electronic states (19 atoms): 19 s on one H100.", "ωB97M-V single point of a molecule in our DFT code, with a search for lower electronic states (19 atoms): 48 s on one H100.", "HSE06-D3(BJ) single point of a molecule in our DFT code, with a search for lower electronic states (3 atoms): 17 s on one H200.", "ωB97M-V single point of a molecule in our DFT code, with a search for lower electronic states (3 atoms): 27 s on one H200.", "HSE06-D3(BJ) single point in our DFT code, with a search for lower electronic states (69 atoms): 52 s on one H200.", "r²SCAN+rVV10 single point of the bulk crystal in our DFT code, with a search for lower electronic states (3 atoms): 8 s on 16 vCPUs (AMD EPYC).", "rev-vdW-DF2 single point of the bulk crystal in our DFT code, with a search for lower electronic states (3 atoms): 6 s on 16 vCPUs (AMD EPYC).", "RPBE single point of the bulk crystal in our DFT code, with a search for lower electronic states (3 atoms): 6 s on 16 vCPUs (AMD EPYC).", "HSE06-D3(BJ) single point of the bulk crystal in our DFT code, with a search for lower electronic states (3 atoms): 100 s on 16 vCPUs (AMD EPYC).", "ωB97M-V single point of the bulk crystal in our DFT code, with a search for lower electronic states (3 atoms): 30 s on one H200."]}